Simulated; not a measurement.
{"fragment": "CH2CH", "formula": "C2H3", "face": "θ-CuAl₂(101)", "about": "Part of a network of reactions for the thermal atomic layer deposition of CuAl2 on itself. The slab was cut from the crystal at rev-vdW-DF2's lattice (a = 6.044, c = 4.870 Å), and is 6.3 Å thick, with its lowest 42% of atoms held and Al and Cu outermost. In rev-vdW-DF2 its surface energy is 20% above that of the lowest face that was tried, (001), at chemical potentials midway between those of the film's equilibria with its two neighbouring solids. In rev-vdW-DF2's tests of this slab with Cl, CO and an adatom, a finer k-mesh than the energies' moved an energy of adsorption by up to 0.03 eV (2.5%), a wider cell (where the site was the same) by 0.01 eV (1.1%), and more held layers by 0.11 eV (10.4%), where the percentages are of those energies' mean size. By rev-vdW-DF2's static energies this ending would take up more Al even at the film's Al-poor limit, so a lone fragment here binds to a face that would probably be partly covered. The film is taken to be this form of the crystal, though it may grow in another, or be amorphous.", "method": "Plane-wave PAW DFT. rev-vdW-DF2 made the structures and vibrations, from starts that learned potentials proposed, and r²SCAN+rVV10, optB88-vdW and RPBE are single points on those structures. optB88-vdW is close kin to rev-vdW-DF2, so their agreement shows little, and RPBE has no dispersion, so it binds large fragments too weakly. A star marks what is adsorbed. Each fragment is alone in its cell on a clean face, where a film that grows is crowded and rough. Energies are electronic, with no zero-point energy unless they say so. The slab is Al48Cu24, with its lowest 30 atoms held, in a cell of 1.41 nm² by 22.5 Å, with a dipole correction. Its k-mesh is 2×2 shifted for structures and 3×3 shifted for energies, which are extrapolated from a Gaussian smearing of 0.2 eV. Each energy had a search for lower electronic states. rev-vdW-DF2's also tested for a magnet, and the other methods have spin only where it found one. Free molecules and solids were relaxed in rev-vdW-DF2 too, in cells and meshes of their own, and each method has one cutoff for them and the slab. Atoms count as bonded within 1.22 times the sum of their covalent radii plus 0.1 Å, and hollows of different stacking aren't told apart. Wavenumbers are with the slab held still, so by the reduced mass the stretch of a bond to one of its atoms is too low, by up to about half where that atom is much the lighter.", "search": "The learned potential PET-MAD relaxed 40 starts, which were made by docking it at random sites. It then tried 16 changes to the lowest. Another learned potential relaxed 96 more starts. DFT relaxed 5 of the proposed structures.", "known_errors": ["Against 9 binding energies of H, O and small molecules on Ru, Rh and Ir, derived from measurements, the mean absolute error was 0.33 eV (29% of the mean size) in rev-vdW-DF2, 0.49 (43%) in r²SCAN+rVV10, 0.33 (29%) in optB88-vdW and 0.29 (25%) in RPBE. In rev-vdW-DF2, all of them were too strong. RPBE's error is mostly that of NH₃ and two alkanes, which it binds too weakly or not at all. In rev-vdW-DF2, 7 differences between them of over 0.2 eV (0.61 on average) were 25% off, and 100% had the right sign. So rev-vdW-DF2 missed our pass mark (0.2 eV and 25%, with differences under 50% off and 85% right in sign). Trends between faces are barely tested. No measured case had a halogen, a precursor or a large ligand, or was on Mo or a compound.", "A random 75 early fragments were searched again, about three times as hard and from another seed. In rev-vdW-DF2 that found a state over 0.1 eV lower (3% of a mean formation energy) in 6 of them, by at most 0.8 eV. The larger ones among them had had about 50 to 65 starts on PET-MAD, where later ones have 112."], "formation_energy_eV": {"reaction": "2 CH4(g) → CH2CH* + 2.5 H2(g)", "rev-vdW-DF2": 2.05, "r²SCAN+rVV10": 2.12, "optB88-vdW": 2.0, "RPBE": 2.64, "range": "0.64 eV, 29% of their mean size (0.12 eV without RPBE)", "signs": "agree"}, "in_rev-vdW-DF2": {"bonded": "C to 1 Al and 1 Cu; C to 1 Cu", "bonds_to_the_slab_Å": {"C1–Al(s)": [1.97], "C1–Cu(s)": [2.18], "C3–Cu(s)": [2.23]}, "own_bonds_Å": {"C1–H2": 1.1, "C1–C3": 1.38, "C3–H4": 1.09, "C3–H5": 1.09}, "bader_charge_e": -0.78, "bader_charges_e": {"C1": -0.74, "H2": 0.02, "C3": -0.12, "H4": 0.02, "H5": 0.04}, "work_function_eV": {"clean": 4.6, "with_it": 4.42}, "d_band_centre_of_the_bonded_atoms_when_clean_eV": -3.3, "largest_move_of_a_slab_atom_Å": 0.25, "wavenumbers_cm-1": "84 186 232 340 464 579 909 945 961 1208 1320 1479 2980 2998 3076", "poses_and_their_eV_above_it_on_the_structures_mesh": [["C to 1 Al and 1 Cu; C to 1 Cu", 0.0], ["C to 1 Al and 1 Cu; C to 1 Cu", 0.09], ["C to 1 Al and 1 Cu; C to 1 Cu", 0.23], ["C to 2 Al and 1 Cu; C to 1 Al", 0.63]], "structure_Å": "C1 0.00 0.00 1.38; H2 0.93 0.41 1.81; C3 -0.38 -1.24 1.84; H4 -1.37 -1.66 1.61; H5 0.19 -1.78 2.60; Cu(s) 0.53 -1.41 -0.20; Al(s) -0.93 0.98 -0.06"}, "run_times": ["a search for a fragment's poses with the learned potential PET-MAD (77 atoms): 293 s on 16 vCPUs (Intel Xeon).", "relaxations with a learned potential, and not DFT (77 atoms): 16 s on one shared H100.", "rev-vdW-DF2 relaxation of a slab, 6 runs (72 to 77 atoms): 53 to 311 s each on 16 vCPUs (AMD EPYC, Intel Xeon).", "rev-vdW-DF2 single point on a slab, with a search for lower electronic states, 3 runs (72 to 77 atoms): 18 to 452 s each on 16 vCPUs (AMD EPYC, Intel Xeon).", "r²SCAN+rVV10 single point on a slab, with a search for lower electronic states, 2 runs (72 to 77 atoms): 152 to 406 s each on 16 vCPUs (Intel Xeon).", "optB88-vdW single point on a slab, with a search for lower electronic states, 2 runs (72 to 77 atoms): 28 to 74 s each on 16 vCPUs (AMD EPYC, Intel Xeon).", "RPBE single point on a slab, with a search for lower electronic states, 2 runs (72 to 77 atoms): 21 to 43 s each on 16 vCPUs (AMD EPYC, Intel Xeon).", "rev-vdW-DF2 force constants of an adsorbate by finite differences in the DFT code (77 atoms): 497 s on 16 vCPUs (Intel Xeon)."]}